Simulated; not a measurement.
{"formula": "Ba2GaAl4Si3", "space_group": "P-4m2", "property": "Bader charges", "method": {"name": "r²SCAN, with Bader's analysis of the density", "program": "our DFT code", "known_error": "In our tests on over 100 crystals, our DFT code's and VASP's mean charges of an element differed by 0.01 e in the median, and by about 0.3 e at most, in perchlorates, where our DFT code's match a calculation with all the electrons."}, "notes": ["Sites are numbered by element in the order of the structure's list, and are given only where an element's atoms differ by 0.05 e or more.", "A Bader charge is not an oxidation state: in a salt it's usually smaller, and in an alloy it also counts how the atoms share the space.", "Our own script averages the atoms' charges, and gives any maximum of the density on a bond between two like atoms of a non-metal or metalloid to those atoms.", "Electrons between the atoms, as in an electride, count as an atom's unless the density has a maximum there."], "structure": {"cell": {"a": 4.666, "c": 10.168}, "sites": [["Ba", "2g", 0, 0.5, 0.243], ["Ga", "1a", 0, 0, 0], ["Al", "1c", 0.5, 0.5, 0.5], ["Al", "1d", 0, 0, 0.5], ["Al", "2g", 0, 0.5, 0.8792], ["Si", "1b", 0.5, 0.5, 0], ["Si", "2g", 0, 0.5, 0.6202]], "relaxed_in": "r²SCAN", "starting_structure": "a calculated one from the Alexandria database"}, "values": {"mean_charges_e": {"Ba": 1.2, "Ga": -1.23, "Al": 1.24, "Si": -2.03}, "charges_of_unlike_sites_e": {"Si1": -1.66, "Si2": -2.22}, "mean_basin_volumes_Å3": {"Ba": 25.5, "Ga": 25.9, "Al": 12.3, "Si": 31.8}}, "ground_state": {"method": "r²SCAN", "program": "our DFT code", "energy_above_hull_meV_per_atom": 90, "magnetic_order": "none"}, "run_times": {"this_property": ["Our DFT code, r²SCAN single point with Bader charges (10 atoms, 384 k-points): 50 s on 4 vCPUs (Intel Xeon)."]}}